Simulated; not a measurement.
{"formula": "ZnSiP", "space_group": "C2/m", "property": "electronic permittivity and Born charges", "method": {"name": "HSE06 perturbation theory, with the ions held, on the structure from r²SCAN", "program": "dft", "known_error": "In our tests of HSE06 on 19 crystals without moments, the electronic permittivity was typically 2% from the measured one, and at worst 35% too low."}, "notes": ["HSE06, or a U, can also open a gap in a crystal that is really a metal, and an insulator's response then doesn't apply to it.", "The indices and the reflectance, at normal incidence, hold well below the gap and above the vibrations, and the polarisability is by Clausius and Mossotti's relation. A single permittivity is a mean over directions, and the single index and the reflectance follow from the mean electronic permittivity. The principal indices are listed lowest first, and the birefringence is their spread.", "Tensors have x along a and y in the plane of a and b, and a Born tensor is that of the atom at its site's listed position, with a row for each direction of the field.", "The structure's stability wasn't tested in HSE06."], "caution": "Some of these results are doubtful; see the notes after them.", "structure": {"cell": {"a": 6.875, "b": 3.97, "c": 8.817, "beta": 108}, "sites": [["Zn", "4i", 0.166, 0, 0.3631], ["Si", "4i", 0.3151, 0, 0.955], ["P", "4i", 0.1859, 0, 0.6851]], "relaxed_in": "r²SCAN", "starting_structure": "a calculated one from the Alexandria database"}, "values": {"electronic_permittivity": 10.4, "refractive_index": 3.22, "principal_refractive_indices": [3.138, 3.145, 3.38], "birefringence": 0.243, "reflectance_below_the_gap": 0.277, "electronic_polarisability_Å3_per_formula_unit": 10.4, "electronic_permittivity_tensor": [[9.86, 0, -0.14], [0, 9.89, 0], [-0.14, 0, 11.4]], "born_charges_e": [{"site": "Zn", "mean": 1.81, "tensor": [[1.88, 0, -0.14], [0, 1.87, 0], [-0.23, 0, 1.69]]}, {"site": "Si", "mean": 0.5, "tensor": [[0.11, 0, -0.05], [0, 0.1, 0], [0.17, 0, 1.31]]}, {"site": "P", "mean": -2.32, "tensor": [[-1.99, 0, 0.19], [0, -1.97, 0], [0.06, 0, -2.99]]}]}, "ground_state": {"method": "r²SCAN", "program": "dft", "energy_above_hull_meV_per_atom": 67, "magnetic_order": "none"}, "notes_on_the_results": {"notes": ["Those differ slightly, which adds to the error of any difference between the runs, and can by itself fail a check.", "The field's first k-mesh was too coarse, so HSE06's response is from a finer one.", "The crystal has no gap in r²SCAN, and a separate run found one of 0.37 eV in HSE06.", "Where the gap without exact exchange is narrow or closed, as it is here, HSE06's electronic permittivity can be far off.", "The remaining notes are on the crystal's structure and ground state.", "The ground state's bands, in r²SCAN, touch or overlap only slightly, and that functional can close a real gap."]}, "run_times": {"this_property": ["HSE06 single point (6 atoms, 72 k-points): 11 s on 16 vCPUs (Intel Xeon).", "HSE06 DFPT permittivity and Born charges with their ground state (6 atoms, 72 k-points): 21 min on 16 vCPUs (Intel Xeon).", "HSE06 DFPT permittivity and Born charges with their ground state (6 atoms, 288 k-points, further k-points of its own for the field's response): 2.5 min on 32 vCPUs (Intel Xeon).", "Together these used 7.0 vCPU-hours."]}}